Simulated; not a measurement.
{"formula": "Na2Pr4O2Cl9", "space_group": "P2_1/m", "property": "surface energy and band edges", "of": {"face": "(1 0 0)", "termination": "4 Cl, with 2 Na at 1.00 Å beneath it as cut"}, "method": {"name": "r²SCAN on a slab", "program": "our DFT code", "known_error": "Magnets with a gap are untested, and on ten faces of other crystals ionisation energies were on average 0.8 eV too low in r²SCAN and 0.4 eV off in HSE06, and up to 1.7 and 1.1 too low."}, "notes": ["The slab was started in the crystal's magnetic order, and no other was tried at the face.", "The cut breaks 3.7 Na–Cl (2.80 Å) and 3.7 Pr–Cl (3.06 Å) bonds per nm², for the two new faces together.", "The slab's atoms weren't shaken in DFT, so any distortion that orders the orbitals at the face may have been missed. In our tests with a U on six faces whose ions have a choice of orbitals, shaking lowered two surface energies, by 12 and 23%.", "The band edges leave out the 4f levels of Pr, which may really lie in the gap and set the ionisation energy or the affinity.", "The slab is bare and stoichiometric. A learned potential (PET-OMat) chose its cut and starting positions, from which r²SCAN relaxed it, with its middle held. A reconstruction may have been missed.", "The remaining notes are on the crystal's structure and ground state.", "Pr is calculated as trivalent, with its 4f electrons held in the core, so their moment and levels are left out. Its PAW file is pslibrary's, regenerated with an added f projector that was set by agreement with VASP.", "Pr's filled 4f level can really lie above the anions' bands, and narrow the gap greatly.", "r²SCAN can choose the wrong magnetic order, or give one to a crystal that really has none."], "caution": "Some of these results are doubtful; see the notes after them.", "values": {"surface_energy_J_per_m2": 0.14, "ionisation_energy_eV": 3.23, "electron_affinity_eV": 2.32, "gap_at_face_eV": 0.91, "tensile_surface_stress_averaged_over_directions_N_per_m": 0.4, "outer_atoms_move_out_from_slab_middle_A": {"Cl": 0.02}}, "structure": {"cell": {"a": 8.238, "b": 11.588, "c": 9.291, "beta": 106.98}, "sites": [["Na", "4f", 0.2265, 0.0169, 0.4319], ["Pr", "2e", 0.3668, 0.25, 0.7801], ["Pr", "2e", 0.3883, 0.25, 0.1646], ["Pr", "4f", 0.278, 0.5473, 0.9543], ["O", "4f", 0.4467, 0.1191, 0.9856], ["Cl", "2e", 0.3188, 0.25, 0.4581], ["Cl", "2e", 0.7376, 0.25, 0.8574], ["Cl", "2e", 0.7615, 0.25, 0.2472], ["Cl", "4f", 0.0966, 0.0799, 0.684], ["Cl", "4f", 0.1027, 0.0961, 0.121], ["Cl", "4f", 0.5008, 0.5035, 0.7009]], "relaxed_in": "r²SCAN", "starting_structure": "a measured one from the Crystallography Open Database", "slab": {"atoms": 102, "thickness_A": 23.6, "surface_cell": {"a": 9.29, "b": 11.59, "gamma": 90.0}}}, "ground_state": {"method": "r²SCAN", "program": "our DFT code", "energy_above_hull_meV_per_atom": 34, "magnetic_order_without_4f_moments": "ferromagnetic", "kind_of_order_is_decided_in_this_method": false}, "notes_on_the_results": {"notes": ["The face is weakly bound and r²SCAN lacks long-range dispersion forces, so its surface energy may be too low.", "A calculation of the band edges in HSE06 failed.", "The remaining notes are on the crystal's structure and ground state.", "The magnetic order is undecided, since a rougher run with opposed spins, which are slight within the atomic spheres, ended near or below parallel spins and wasn't followed up.", "Where a spin is spread over several atoms, as here, the gap in r²SCAN was typically about half of HSE06's in our tests."]}, "run_times": {"this_property": ["The learned potential PET-OMat, first guess at the structure, which DFT may not use (34 atoms): 8 s on 4 vCPUs (Intel Xeon).", "The learned potential PET-OMat, screening and relaxations of candidate slabs, 4 runs: from 59 s (at most 96 atoms, 1 face) to 4.5 min (at most 96 atoms, 8 faces) on 16 vCPUs, summing to 11 min.", "Our DFT code, r²SCAN relaxation in a fixed cell, 8 runs (6 k-points, spin-polarised, cell with vacuum): from 89 s (68 atoms, 6 steps) to 4.8 min (102 atoms, 7 steps) on 16 vCPUs (AMD EPYC), summing to 24 min.", "Our DFT code, r²SCAN single point, 15 runs (spin-polarised): from 26 s (34 atoms, 45 k-points) to 2.6 min (102 atoms, 12 k-points, cell with vacuum) on 16 vCPUs (AMD EPYC), summing to 19 min.", "Our DFT code, r²SCAN single point with band energies, 6 runs (spin-polarised): from 14 s (34 atoms, 8 k-points, bands at 1 k-point) to 5.1 min (102 atoms, 12 k-points, bands at 14 k-points, cell with vacuum) on 16 vCPUs (AMD EPYC), summing to 18 min.", "Our DFT code, HSE06 single point with band energies (34 atoms, 8 k-points, bands at 2 k-points, spin-polarised): 7.5 min on 32 vCPUs (AMD EPYC).", "Our DFT code, HSE06 single point, unfinished, 4 runs (68 atoms, 4 k-points, spin-polarised, cell with vacuum): 5.0 h each on 32 vCPUs, summing to 20 h.", "Together these used 663 vCPU-hours.", "These runs were for 4 cuts of its faces together."]}}